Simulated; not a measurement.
{"series": "Core levels of the compounds M(NEtMe)4, as free molecules", "what_changes": "the central atom M", "about": "These values are gathered from the members' own records, and the series may have further members that aren't given here. A pair of members is compared in the methods that have both. The methods disagree on it if two put it in opposite orders, each by more than any stated margin, and it's otherwise too close to tell if one is within that margin. Signs are counted likewise. A percentage is null where the mean size is within the margin. Agreement between methods doesn't show that they're right.", "quantities": [{"quantity": "C 1s binding energy from the vacuum level, in eV", "methods_and_checks": ["Plane-wave PAW DFT in VASP 6.6.1, as the difference of total energies with and without a core hole, corrected on a surface for the hole's periodic images. Each functional takes the same structure, which r²SCAN+rVV10 in our DFT code relaxed, mostly from a learned potential's proposal. Each element's binding energies are tied to one measured line, so the functionals' agreement on their size shows little, and it's their changes between members that test them. The runs have a frozen core, and on our test molecules r²SCAN's 2p shifts of Al, Si, P and S were on average 6 to 7% larger than all-electron PySCF's, by up to 0.6 eV, and some metals' were off by as large a share or more. A small shift whose initial- and final-state parts nearly cancel can be off by a larger one. A member with unlike atoms of an element gives the sort that its note names. Unless the quantity names an element, that atom can be of another element from one member to the next, as the one that binds comes first. Outside metals each face has its own zero, its vacuum level, so a change of binding energy between faces includes that of their potentials, and spectra wouldn't show it as it stands. Members can differ in their site and coverage, and their own records have the known errors."], "members": [{"member": "Ti(NEtMe)4", "note": "1s of C bonded to 3 H and C", "r²SCAN": 289.98, "HSE06": 289.99, "RPBE": 289.93, "PBEsol": 290.0}, {"member": "Zr(NEtMe)4", "note": "1s of C bonded to 3 H and C; its sort is unchecked against measurements", "r²SCAN": 290.08, "HSE06": 290.09, "RPBE": 290.04, "PBEsol": 290.08}, {"member": "Sn(NEtMe)4", "note": "1s of C bonded to 3 H and C", "r²SCAN": 290.05, "HSE06": 290.06, "RPBE": 290.01, "PBEsol": 290.07}, {"member": "Hf(NEtMe)4", "note": "1s of C bonded to 3 H and C; its sort is unchecked against measurements", "r²SCAN": 290.1, "HSE06": 290.11, "RPBE": 290.06, "PBEsol": 290.1}], "agreement": {"margin": 0.1, "all methods": {"on_each_member's_sign": {"agree": 4, "disagree": 0}, "on_each_pair's_order": {"agree": 0, "disagree": 0, "too_close_to_tell": 6}}, "HSE06 against r²SCAN": {"on_each_member's_sign": {"agree": 4, "disagree": 0}, "on_each_pair's_order": {"agree": 1, "disagree": 0, "too_close_to_tell": 5}, "mean_difference": 0.01, "mean_absolute_difference_as_percent_of_the_mean_size": 0.0, "mean_absolute_difference_in_changes_between_members_as_percent_of_their_mean_size": null}, "RPBE against r²SCAN": {"on_each_member's_sign": {"agree": 4, "disagree": 0}, "on_each_pair's_order": {"agree": 1, "disagree": 0, "too_close_to_tell": 5}, "mean_difference": -0.0425, "mean_absolute_difference_as_percent_of_the_mean_size": 0.0, "mean_absolute_difference_in_changes_between_members_as_percent_of_their_mean_size": null}, "PBEsol against r²SCAN": {"on_each_member's_sign": {"agree": 4, "disagree": 0}, "on_each_pair's_order": {"agree": 0, "disagree": 0, "too_close_to_tell": 6}, "mean_difference": 0.01, "mean_absolute_difference_as_percent_of_the_mean_size": 0.0, "mean_absolute_difference_in_changes_between_members_as_percent_of_their_mean_size": null}}}, {"quantity": "N 1s binding energy from the vacuum level, in eV", "methods_and_checks": ["Plane-wave PAW DFT in VASP 6.6.1, as the difference of total energies with and without a core hole, corrected on a surface for the hole's periodic images. Each functional takes the same structure, which r²SCAN+rVV10 in our DFT code relaxed, mostly from a learned potential's proposal. Each element's binding energies are tied to one measured line, so the functionals' agreement on their size shows little, and it's their changes between members that test them. The runs have a frozen core, and on our test molecules r²SCAN's 2p shifts of Al, Si, P and S were on average 6 to 7% larger than all-electron PySCF's, by up to 0.6 eV, and some metals' were off by as large a share or more. A small shift whose initial- and final-state parts nearly cancel can be off by a larger one. A member with unlike atoms of an element gives the sort that its note names. Unless the quantity names an element, that atom can be of another element from one member to the next, as the one that binds comes first. Outside metals each face has its own zero, its vacuum level, so a change of binding energy between faces includes that of their potentials, and spectra wouldn't show it as it stands. Members can differ in their site and coverage, and their own records have the known errors."], "members": [{"member": "Ti(NEtMe)4", "note": "1s of N bonded to 2 C and Ti", "r²SCAN": 402.6, "HSE06": 402.66, "RPBE": 402.53, "PBEsol": 402.78}, {"member": "Zr(NEtMe)4", "note": "1s of N bonded to 2 C and Zr; its sort is unchecked against measurements", "r²SCAN": 402.65, "HSE06": 402.67, "RPBE": 402.59, "PBEsol": 402.83}, {"member": "Sn(NEtMe)4", "note": "1s of N bonded to 2 C and Sn", "r²SCAN": 403.12, "HSE06": 403.18, "RPBE": 403.05, "PBEsol": 403.29}, {"member": "Hf(NEtMe)4", "note": "1s of N bonded to 2 C and Hf; its sort is unchecked against measurements", "r²SCAN": 402.76, "HSE06": 402.82, "RPBE": 402.7, "PBEsol": 402.94}], "agreement": {"margin": 0.1, "all methods": {"on_each_member's_sign": {"agree": 4, "disagree": 0}, "on_each_pair's_order": {"agree": 5, "disagree": 0, "too_close_to_tell": 1}}, "HSE06 against r²SCAN": {"on_each_member's_sign": {"agree": 4, "disagree": 0}, "on_each_pair's_order": {"agree": 5, "disagree": 0, "too_close_to_tell": 1}, "mean_difference": 0.05, "mean_absolute_difference_as_percent_of_the_mean_size": 0.0, "mean_absolute_difference_in_changes_between_members_as_percent_of_their_mean_size": 7.2}, "RPBE against r²SCAN": {"on_each_member's_sign": {"agree": 4, "disagree": 0}, "on_each_pair's_order": {"agree": 5, "disagree": 0, "too_close_to_tell": 1}, "mean_difference": -0.065, "mean_absolute_difference_as_percent_of_the_mean_size": 0.0, "mean_absolute_difference_in_changes_between_members_as_percent_of_their_mean_size": 2.4}, "PBEsol against r²SCAN": {"on_each_member's_sign": {"agree": 4, "disagree": 0}, "on_each_pair's_order": {"agree": 5, "disagree": 0, "too_close_to_tell": 1}, "mean_difference": 0.177, "mean_absolute_difference_as_percent_of_the_mean_size": 0.0, "mean_absolute_difference_in_changes_between_members_as_percent_of_their_mean_size": 1.8}}}]}